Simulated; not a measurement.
{"series": "Rh on Ge's site in different crystals", "what_changes": "the host, in order of its band gap", "about": "These values are gathered from the members' own records, and the series may have further members that aren't given here. A pair of members is compared in the methods that have both. The methods disagree on it if two put it in opposite orders, each by more than any stated margin, and it's otherwise too close to tell if one is within that margin. Signs are counted likewise. A percentage is null where the mean size is within the margin. Agreement between methods doesn't show that they're right.", "quantities": [{"quantity": "the donor level, at which it stops being positive, in eV below the conduction-band bottom", "methods_and_checks": ["Each member is one guest atom in a supercell at one k-point, corrected for the cell's size, and usually by a larger cell in r²SCAN, which in narrow gaps has four. With VASP its structures were searched for in PBEsol and relaxed in r²SCAN, with rVV10 where that is named. The hybrids HSE06 and DD-RSH-CAM, in our DFT code, start mainly from those and from each other's, and r²SCAN's levels are set against HSE06's band edges, so the three aren't independent. Spin–orbit coupling is left out. Where an element has several sites, members may be on different ones. A value that isn't settled is left out, and the members' own records have further doubts. On 104 measured levels r²SCAN was 14% of the gap off on average, which passed our mark. It missed on 3d metals on a site and in Ge. On 105 measured levels HSE06 was 13% of the gap off on average, which passed our mark. It missed on 3d metals on a site, on interstitials and in Ge. On 98 measured levels DD-RSH-CAM was 16% of the gap off on average, which passed our mark. It missed on 3d metals on a site, on interstitials, in Ge, on single acceptors, on interstitial hydrogen and on 3d metals. The tests of the method as it's run here weren't blind: the calculation, and our rules for which values count, were refined after results on those cases had been seen, though nothing was fitted to them. In earlier blind tests against measurement, all three passed our mark on hydrogen and missed it on single donors, and r²SCAN passed it on 3d metals and missed it on single acceptors. A level in the gap is never negative, so the tally of signs says nothing here."], "members": [{"member": "Ge (Fd-3m)"}, {"member": "GeTe (R3m)", "note": "It isn't settled in r²SCAN+rVV10 and HSE06.", "DD-RSH-CAM": 0.49}, {"member": "GeSi3 (P-4m2)", "r²SCAN": 0.43, "HSE06": 0.49, "DD-RSH-CAM": 0.44}, {"member": "GeSi (F-43m)", "r²SCAN": 0.73, "HSE06": 0.78, "DD-RSH-CAM": 0.7}, {"member": "Ge4Se3S (P-1)", "r²SCAN+rVV10": 1.09, "HSE06": 1.1, "DD-RSH-CAM": 1.16}, {"member": "Ge4SeS3 (P-1)", "r²SCAN+rVV10": 1.21, "HSE06": 1.26, "DD-RSH-CAM": 1.29}, {"member": "GeSe2 (I-42d)", "r²SCAN+rVV10": 1.81, "HSE06": 2.05, "DD-RSH-CAM": 2.37}, {"member": "GeO2 (P4_2/mnm)", "r²SCAN": 2.59, "HSE06": 3.1, "DD-RSH-CAM": 3.96}, {"member": "GeO2 (P3_121)", "note": "It was also given starting structures that our other runs suggested, which other members may have lacked.", "r²SCAN": 2.98, "HSE06": 3.29, "DD-RSH-CAM": 4.97}]}, {"quantity": "the acceptor level, at which it turns negative, in eV above the valence-band top", "methods_and_checks": ["Each member is one guest atom in a supercell at one k-point, corrected for the cell's size, and usually by a larger cell in r²SCAN, which in narrow gaps has four. With VASP its structures were searched for in PBEsol and relaxed in r²SCAN, with rVV10 where that is named. The hybrids HSE06 and DD-RSH-CAM, in our DFT code, start mainly from those and from each other's, and r²SCAN's levels are set against HSE06's band edges, so the three aren't independent. Spin–orbit coupling is left out. Where an element has several sites, members may be on different ones. A value that isn't settled is left out, and the members' own records have further doubts. On 104 measured levels r²SCAN was 14% of the gap off on average, which passed our mark. It missed on 3d metals on a site and in Ge. On 105 measured levels HSE06 was 13% of the gap off on average, which passed our mark. It missed on 3d metals on a site, on interstitials and in Ge. On 98 measured levels DD-RSH-CAM was 16% of the gap off on average, which passed our mark. It missed on 3d metals on a site, on interstitials, in Ge, on single acceptors, on interstitial hydrogen and on 3d metals. The tests of the method as it's run here weren't blind: the calculation, and our rules for which values count, were refined after results on those cases had been seen, though nothing was fitted to them. In earlier blind tests against measurement, all three passed our mark on hydrogen and missed it on single donors, and r²SCAN passed it on 3d metals and missed it on single acceptors. A level in the gap is never negative, so the tally of signs says nothing here."], "members": [{"member": "Ge (Fd-3m)", "r²SCAN": 0.43, "HSE06": 0.38, "DD-RSH-CAM": 0.32}, {"member": "GeSi3 (P-4m2)", "r²SCAN": 0.81, "HSE06": 0.72, "DD-RSH-CAM": 0.7}, {"member": "GeSi (F-43m)", "r²SCAN": 0.78, "HSE06": 0.7}, {"member": "Ge4Se3S (P-1)", "r²SCAN+rVV10": 0.74, "HSE06": 0.86, "DD-RSH-CAM": 0.78}, {"member": "Ge4SeS3 (P-1)", "r²SCAN+rVV10": 0.75, "HSE06": 0.82, "DD-RSH-CAM": 0.82}, {"member": "GeSe2 (I-42d)", "r²SCAN+rVV10": 1.1, "HSE06": 0.99, "DD-RSH-CAM": 1.1}, {"member": "GeO2 (P4_2/mnm)", "r²SCAN": 2.35, "HSE06": 1.92, "DD-RSH-CAM": 2.58}, {"member": "GeO2 (P3_121)", "note": "It was also given starting structures that our other runs suggested, which other members may have lacked.", "r²SCAN": 3.85, "HSE06": 3.65, "DD-RSH-CAM": 4.88}]}, {"quantity": "formation energy from the elements at 0 K, with the Fermi level in mid-gap, in eV", "methods_and_checks": ["The guest comes from its element at 0 K, and any atom that it replaces returns to its own, so no compound limits their chemical potentials. The Fermi level is in the middle of HSE06's gap, and each method has its own lowest charge there. The elements have r²SCAN's structures and magnetic orders in each method, but for weak moments and moves worth under 0.05 eV, and any change that r²SCAN found in a larger supercell is added in each. Unless it's noted otherwise, the r²SCAN and rev-vdW-DF2 values are VASP's, shifted by our DFT code's difference from it on single points in r²SCAN. The HSE06 value comes from the same code and supercells as its levels, with no dispersion forces. The rev-vdW-DF2 value comes from single points in VASP on r²SCAN's structures and spins, at each charge within 0.5 eV of the lowest in r²SCAN. HSE06's and rev-vdW-DF2's formation energies haven't been checked against measurements."], "members": [{"member": "Ge (Fd-3m)", "note": "The charge in mid-gap is 0 in r²SCAN, −1 in HSE06, −1 in rev-vdW-DF2. HSE06's value rests on elemental Rh, and a hybrid is poorly suited to a metal with partly filled d bands.", "r²SCAN": 0.62, "HSE06": 0.53, "rev-vdW-DF2": 0.53}, {"member": "GeSi3 (P-4m2)", "note": "The charge in mid-gap is +1 in r²SCAN, 0 in HSE06, +1 in rev-vdW-DF2. HSE06's value rests on elemental Rh, and a hybrid is poorly suited to a metal with partly filled d bands.", "r²SCAN": 0.42, "HSE06": 0.36, "rev-vdW-DF2": 0.38}, {"member": "GeSi (F-43m)", "note": "HSE06's value rests on elemental Rh, and a hybrid is poorly suited to a metal with partly filled d bands.", "r²SCAN": 0.39, "HSE06": 0.32, "rev-vdW-DF2": 0.36}, {"member": "Ge4Se3S (P-1)", "note": "The charge in mid-gap is 0 in r²SCAN+rVV10, 0 in HSE06, −1 in rev-vdW-DF2. HSE06's value rests on elemental Rh, and a hybrid is poorly suited to a metal with partly filled d bands.", "r²SCAN+rVV10": 0.44, "HSE06": -0.03, "rev-vdW-DF2": 0.83}, {"member": "Ge4SeS3 (P-1)", "note": "The charge in mid-gap is −1 in r²SCAN+rVV10, 0 in HSE06, −1 in rev-vdW-DF2. HSE06's value rests on elemental Rh, and a hybrid is poorly suited to a metal with partly filled d bands.", "r²SCAN+rVV10": 0.36, "HSE06": -0.09, "rev-vdW-DF2": 0.72}, {"member": "GeSe2 (I-42d)", "note": "HSE06's value rests on elemental Rh, and a hybrid is poorly suited to a metal with partly filled d bands.", "r²SCAN+rVV10": 1.42, "HSE06": 1.1, "rev-vdW-DF2": 1.37}, {"member": "GeO2 (P4_2/mnm)", "note": "HSE06's value rests on elemental Rh, and a hybrid is poorly suited to a metal with partly filled d bands.", "r²SCAN": 3.07, "HSE06": 2.92, "rev-vdW-DF2": 3.12}, {"member": "GeO2 (P3_121)", "note": "HSE06's value rests on elemental Rh, and a hybrid is poorly suited to a metal with partly filled d bands. It was also given starting structures that our other runs suggested, which other members may have lacked.", "r²SCAN": 5.75, "HSE06": 5.77, "rev-vdW-DF2": 5.45}], "agreement": {"margin": 0.1, "all methods": {"on_each_member's_sign": {"agree": 6, "disagree": 0, "too_close_to_tell": 2}, "on_each_pair's_order": {"agree": 20, "disagree": 6, "too_close_to_tell": 2}}, "rev-vdW-DF2 against HSE06": {"on_each_member's_sign": {"agree": 6, "disagree": 0, "too_close_to_tell": 2}, "on_each_pair's_order": {"agree": 20, "disagree": 6, "too_close_to_tell": 2}, "mean_difference": 0.235, "mean_absolute_difference_as_percent_of_the_mean_size": 22.7, "mean_absolute_difference_in_changes_between_members_as_percent_of_their_mean_size": 22.7}, "r²SCAN against HSE06": {"on_each_member's_sign": {"agree": 5, "disagree": 0}, "on_each_pair's_order": {"agree": 9, "disagree": 0, "too_close_to_tell": 1}, "mean_difference": 0.07, "mean_absolute_difference_as_percent_of_the_mean_size": 3.9, "mean_absolute_difference_in_changes_between_members_as_percent_of_their_mean_size": 2.7}, "r²SCAN+rVV10 against HSE06": {"on_each_member's_sign": {"agree": 1, "disagree": 0, "too_close_to_tell": 2}, "on_each_pair's_order": {"agree": 2, "disagree": 0, "too_close_to_tell": 1}, "mean_difference": 0.413, "mean_absolute_difference_as_percent_of_the_mean_size": 101.6, "mean_absolute_difference_in_changes_between_members_as_percent_of_their_mean_size": 12.6}}}]}